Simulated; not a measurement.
{"formula": "NaPdPtO4", "space_group": "Imma", "property": "altermagnetism and spin splitting", "method": {"name": "r²SCAN", "program": "dft", "known_error": "Its classing of a given order agreed with a second analysis for all 137 antiferromagnets in our tests, so it is as sure as the calculated order and structure."}, "notes": ["The values leave out spin–orbit coupling.", "The remaining notes are on the crystal's structure and ground state.", "r²SCAN can choose the wrong magnetic order, or give one to a crystal that really has none."], "caution": "The crystal's structure or ground state is in some doubt; see the notes after the results.", "structure": {"cell": {"a": 6.096, "b": 6.227, "c": 9.413}, "sites": [["Na", "4e", 0, 0.25, 0.6407], ["Pd", "4c", 0.25, 0.25, 0.25], ["Pt", "4a", 0, 0, 0], ["O", "8h", 0, 0.0361, 0.213], ["O", "8i", 0.2118, 0.25, 0.0046]], "relaxed_in": "r²SCAN", "starting_structure": "a calculated one from the Alexandria database"}, "values": {"is_altermagnet": false, "largest_spin_moment_within_a_sphere_μB": 0.53, "best_other_order_less_best_altermagnet_meV_per_magnetic_atom": -13}, "ground_state": {"method": "r²SCAN", "program": "dft", "energy_above_hull_meV_per_atom": 22, "magnetic_order": "antiferromagnetic"}, "notes_on_the_results": {"notes": ["In the calculated order, spins are parallel out to 3.05 Å, and opposed in all of the Pd–Pd pairs at 5.64 Å and in none at 6.10 Å. The real crystal's pattern can be another.", "It isn't an altermagnet, since a translation takes one spin's atoms to the other's, which makes the two spins' bands the same at every k-point. Of the orders that were searched, the best altermagnet lies 13 meV per Pd higher. That compares the best order of each sort on the structure and k-points of the search's rougher runs, and so leaves out what each gains by relaxing.", "The remaining notes are on the crystal's structure and ground state.", "Without a U, the gap in r²SCAN of a compound with moments on an open d shell can be several times too narrow."]}}